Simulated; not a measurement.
{"formula": "Na6O(SO4)2", "space_group": "Fm-3m", "property": "lattice thermal conductivity", "of": {"temperature_K": 300}, "method": {"name": "the phonons' Boltzmann equation with three-phonon, four-phonon and isotope scattering, and wave-like tunnelling between branches, on forces from r²SCAN", "program": "The DFT code, phono3py 4.13 and FourPhonon 1.3, with our own scripts for the force constants", "known_error": "In our test of r²SCAN near 300 K on 44 crystals that are bonded in three dimensions, it lay typically 13% above single crystals' measured values and 50% above polycrystals', and one in ten was off by a factor of 2."}, "notes": ["The crystal is taken as perfectly ordered, and any mixing of its elements on one kind of site, as in a solid solution, would usually lower the conductivity, and greatly if their masses differ widely.", "The conductivity is a mean over directions, for the perfect lattice as it is at 0 K, whether or not that survives to this temperature.", "The force constants were fitted to the forces in 38 randomly displaced supercells, with Born charges found by perturbation theory with r²SCAN.", "The strongest bonds set the cubic forces' share, which says little of a loosely held atom.", "The carriers' medians are weighted by the heat that each mode carries, and that of the free path needn't be the product of the other two. These medians follow whichever modes still carry the heat, so more scattering can raise them.", "Branches are counted from the lowest at each wavevector.", "The phonons' mesh has 343 wavevectors, and a listed mode's share of the heat is that of all its equivalent wavevectors together. The modes nearest Γ also stand for the longer waves that the mesh misses, so their shares, and those of the lowest frequencies, depend on the mesh. The four-phonon rates are sampled at random, so the lifetime and share of a mode that is scattered mostly that way can be far off.", "Tunnelling between branches is in the conductivity, and is left out of the shares of the heat and of the medians.", "The grains' walls are taken to scatter every phonon.", "An element's sites are numbered in the order in which the structure lists them.", "Wavevectors q are in the reciprocal axes of the conventional cell.", "The remaining notes are on the crystal's structure and ground state.", "The gap in r²SCAN is typically 20 to 30% too narrow, by our tests."], "caution": "Some of these results are doubtful; see the notes after them.", "structure": {"cell": {"a": 9.627}, "sites": [["Na", "24e", 0.2367, 0, 0], ["S", "8c", 0.25, 0.25, 0.25], ["O", "4a", 0, 0, 0], ["O", "32f", 0.3389, 0.3389, 0.3389]], "relaxed_in": "r²SCAN", "starting_structure": "a calculated one from the Materials Project"}, "values": {"conductivity_W_per_m_K": 3.0, "isotopically_pure_conductivity_W_per_m_K": 3.0, "conductivity_in_100_nm_grains_W_per_m_K": 2.6, "frequency_below_which_heat_is_carried_in_100_nm_grains_cm-1": {"50%": 81, "90%": 163}, "percent_of_heat_by_the_lowest_three_branches_in_100_nm_grains": 55, "lattice_thermal_diffusivity_mm2_per_s": 1.3, "isochoric_heat_capacity_MJ_per_m3_K": 2.32, "heat_carriers": {"median_free_path_nm": 9.0, "median_speed_km_per_s": 2.9, "median_lifetime_ps": 2.7, "percent_of_heat_capacity_that_carries_half_the_heat": 2.1}, "frequency_below_which_heat_is_carried_cm-1": {"50%": 73, "90%": 152}, "percent_of_heat_by_frequency_cm-1": {"0 to 40": 14, "40 to 60": 25, "60 to 80": 16, "80 to 100": 14, "100 to 120": 9, "120 to 140": 8, "140 to 160": 5, "160 to 180": 2, "180 to 200": 3, "over 200": 4}, "percent_of_heat_by_branch": {"1": 18, "2": 27, "3": 15, "4": 5, "5": 6, "6": 8, "7 to 51": 20}, "modes_that_carry_the_most_heat": [{"branch": 3, "at": "q = (2/7, 0, 0)", "equivalent_wavevectors": 6, "frequency_cm-1": 57, "speed_km_per_s": 5.5, "lifetime_ps": 8.6, "percent_of_heat": 5.7}, {"branch": 2, "at": "q = (2/7, 2/7, 0)", "equivalent_wavevectors": 12, "frequency_cm-1": 47, "speed_km_per_s": 3.1, "lifetime_ps": 16, "percent_of_heat": 5.6}, {"branch": 1, "at": "q = (1/7, 1/7, 1/7)", "equivalent_wavevectors": 8, "frequency_cm-1": 28, "speed_km_per_s": 3.1, "lifetime_ps": 18, "percent_of_heat": 5.4}, {"branch": 2, "at": "q = (1/7, 1/7, 1/7)", "equivalent_wavevectors": 8, "frequency_cm-1": 28, "speed_km_per_s": 3.1, "lifetime_ps": 18, "percent_of_heat": 5.4}, {"branch": 3, "at": "q = (1/7, 1/7, 1/7)", "equivalent_wavevectors": 8, "frequency_cm-1": 46, "speed_km_per_s": 5.4, "lifetime_ps": 5.7, "percent_of_heat": 5.0}, {"branch": 2, "at": "q = (3/7, 3/7, 1/7)", "equivalent_wavevectors": 24, "frequency_cm-1": 67, "speed_km_per_s": 2.5, "lifetime_ps": 7.7, "percent_of_heat": 2.9}, {"branch": 5, "at": "q = (3/7, 1/7, 1/7)", "equivalent_wavevectors": 24, "frequency_cm-1": 89, "speed_km_per_s": 4.5, "lifetime_ps": 2.1, "percent_of_heat": 2.7}, {"branch": 2, "at": "q = (3/7, 1/7, 1/7)", "equivalent_wavevectors": 24, "frequency_cm-1": 51, "speed_km_per_s": 3.0, "lifetime_ps": 4.3, "percent_of_heat": 2.6}], "heat_capacity_weighted_anharmonic_linewidth_percent_of_frequency": 3.1, "that_linewidth_without_four_phonon_scattering_percent": 1.7, "cubic_forces_at_classical_thermal_displacements_percent_of_harmonic": 15, "four_phonon_percent_of_heat_carrying_phonons_scattering": 22, "tunnelling_percent_of_conductivity": 14}, "ground_state": {"method": "r²SCAN", "program": "dft", "energy_above_hull_meV_per_atom": 0, "magnetic_order": "none"}, "notes_on_the_results": {"notes": ["The conductivity would be 38% higher without four-phonon scattering, and unchanged in the relaxation-time approximation.", "Our own correction for the longest sound waves, which phono3py's mesh samples poorly, gives 11% of the conductivity.", "Tunnelling isn't calculated again for the mean values without four-phonon scattering, with one isotope of each element and in grains, but is held at 0.41 W/(m K).", "By the fitted force constants, the lowest optical mode at Γ is 53 cm⁻¹, with 57% of its kinetic energy on O (57% on O2) and 43% on Na; and the lowest mode of the waves that double the cell, at L, is 73 cm⁻¹, moving the atoms mostly across the wavevector, with 45% of its kinetic energy on Na, 39% on O (33% on O2) and 17% on S.", "The widths and the four-phonon share may be too high, and the conductivity too low, since the crystal has stiff bonds, with phonons up to 1200 cm⁻¹, and where such bonds swing, as in a molecular ion, this method can overstate four-phonon scattering.", "A separate calculation of its harmonic spectrum, by frozen waves, found no imaginary mode at its own wavevectors."]}, "run_times": {"this_property": ["Drawing of randomly displaced supercells: 1 s on 4 vCPUs (AMD EPYC).", "r²SCAN single point, 30 runs: from 12 s (68 atoms, 2 k-points) to 23 s (68 atoms, 4 k-points) on 4 vCPUs (AMD EPYC), summing to 8.8 min.", "r²SCAN single point, 12 runs: from 8 s (85 atoms, 4 k-points) to 19 s (85 atoms, 2×2×2 k-mesh) on 16 vCPUs (AMD EPYC), summing to 2.4 min.", "r²SCAN DFPT permittivity and Born charges with their ground state (17 atoms, 4×4×4 k-mesh, further k-points of its own for the field's response): 14 s on 16 vCPUs (AMD EPYC).", "phono3py and FourPhonon, phonon Boltzmann transport with three-phonon scattering and randomly sampled four-phonon processes, after a fit of force constants to given forces (17 atoms, 343 three-phonon q-points): 42 s on 16 vCPUs (Intel Xeon).", "Together these used 89 vCPU-minutes."]}}